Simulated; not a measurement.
{"formula": "ErBi2O4Cl", "space_group": "P4/mmm", "property": "a calculation that gave no result", "of": {"calculation": "the study of a defect in DD-RSH-CAM", "settings": {"put": "vacancy", "on": "O"}}, "method": {"name": "the study of a defect in DD-RSH-CAM, for the crystal as relaxed in r²SCAN", "program": "VASP 6.6.1"}, "notes": ["The remaining notes are on the crystal's structure and ground state.", "Er is calculated as trivalent, with its 4f electrons held in the core, so their moment and levels are left out. Its PAW file is pslibrary's, regenerated with an added f projector that was set by agreement with VASP.", "The gap in r²SCAN is typically 20 to 30% too narrow, by our tests.", "With spin–orbit coupling a gap in r²SCAN is usually too narrow, so it needn't be nearer the real one than the gap without.", "The ground state's values with spin–orbit coupling are our DFT code's without it, plus the changes that VASP finds in r²SCAN, since our DFT code can't add it with our PAW files that hold 4f electrons in the core."], "caution": "The crystal's structure or ground state is in some doubt; see the notes after the results.", "structure": {"cell": {"a": 3.84, "c": 8.956}, "sites": [["Er", "1a", 0, 0, 0], ["Bi", "2h", 0.5, 0.5, 0.2761], ["O", "4i", 0, 0.5, 0.1513], ["Cl", "1b", 0, 0, 0.5]], "relaxed_in": "r²SCAN", "starting_structure": "a measured one from the Crystallography Open Database"}, "ground_state": {"method": "r²SCAN", "program": "our DFT code", "energy_above_hull_meV_per_atom": 0, "magnetic_order_without_4f_moments": "none"}, "notes_on_the_results": {"notes": ["Not enough of the hybrid's runs finished soundly to give an energy.", "The remaining notes are on the crystal's structure and ground state.", "The ground state's band edges weren't searched for again with spin–orbit coupling, so its gap with that may be too wide."]}, "run_times": {"this_calculation": ["Our DFT code, r²SCAN DFPT permittivity and Born charges with their ground state (8 atoms, 100 k-points, 400-point k-mesh for the field's response in a reduced basis, 1,176-point k-mesh for the sum of the electric susceptibility): 2.2 min on 4 vCPUs (AMD EPYC).", "Our DFT code, RPA@r²SCAN dielectric matrix at one q-point with its ground state (8 atoms, 4 k-points, 1,185 empty bands, 150 eV screening cutoff): 14 s on 16 vCPUs (AMD EPYC).", "Our DFT code, DD-RSH-CAM single point (8 atoms, 72 k-points): 21 s on 16 vCPUs (AMD EPYC).", "Our DFT code, DD-RSH-CAM's screened stand-in single point with band energies (8 atoms, 72 k-points, bands at 2 k-points): 45 s on 16 vCPUs (AMD EPYC).", "Our DFT code, r²SCAN single point, 2 runs (8 atoms): 7 s (72 k-points) and 8 s (294 k-points) on 4 vCPUs (AMD EPYC).", "Our DFT code, HSE06 single point with band energies (8 atoms, 72 k-points, bands at 2 k-points): 31 s on 16 vCPUs (AMD EPYC).", "Our DFT code, r²SCAN single point with band energies (8 atoms, 128 k-points, bands at 4 k-points): 10 s on 4 vCPUs (AMD EPYC).", "Our DFT code, r²SCAN DFPT Γ-point phonons, permittivity and Born charges with their ground state (8 atoms, 100 k-points, 400-point k-mesh for the field's response in a reduced basis, 1,176-point k-mesh for the sum of the electric susceptibility): 99 s on 16 vCPUs (AMD EPYC).", "pydefect, finite-size charge corrections, 12 runs: 2 to 5 s each on 4 vCPUs (AMD EPYC), summing to 37 s."]}}